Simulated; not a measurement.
{"formula": "K3Rh2IrSe6", "space_group": "C2/m", "property": "spin–orbit splittings at the band edges", "method": {"name": "r²SCAN with spin–orbit coupling", "program": "dft", "known_error": "In our tests on 11 semiconductors with no atom heavier than tellurium, r²SCAN's split-off energies were typically 5% under the measured ones (in Carrier and Wei, arXiv:cond-mat/0403409), while its gaps are usually too narrow, and its spin splittings have had only one test against measurement (Sakano et al., arXiv:1205.3005)."}, "notes": ["The bands, and so the gap, were made self-consistent with spin–orbit coupling, with no atom moved.", "The crystal has an inversion, which with time reversal keeps every level twofold, so no band's spins are split.", "Coordinates of k are in the reciprocal axes of the conventional cell."], "structure": {"cell": {"a": 6.687, "b": 11.58, "c": 7.432, "beta": 107.45}, "sites": [["K", "2a", 0, 0, 0], ["K", "4g", 0, 0.3331, 0], ["Rh", "4h", 0, 0.1667, 0.5], ["Ir", "2d", 0, 0.5, 0.5], ["Se", "4i", 0.2237, 0, 0.6703], ["Se", "8j", 0.2233, 0.3335, 0.6703]], "relaxed_in": "r²SCAN", "starting_structure": "a calculated one from the Alexandria database"}, "values": {"r²SCAN_gap_without_the_coupling_eV": 1.06, "r²SCAN_gap_with_the_coupling_eV": 1.01, "valence_top_at": "near k = (0.16, 0.44, 0.35)", "conduction_bottom_at": "near k = (0.51, 0, −0.45)", "valence_spin_splitting_meV": 0, "valence_spin_splitting_coefficient_α_eV_Å": 0, "conduction_spin_splitting_meV": 0, "conduction_spin_splitting_coefficient_α_eV_Å": 0}, "ground_state": {"method": "r²SCAN", "program": "dft", "energy_above_hull_meV_per_atom": 3, "magnetic_order": "none"}, "notes_on_the_results": {"notes": ["Without the coupling, neither edge is a threefold level that lies clear of the other bands, so no split-off energy is given.", "The remaining notes are on the crystal's structure and ground state.", "At its size, the gap in r²SCAN is typically 20 to 40% too narrow, by our tests, and can be under half the real one."]}, "run_times": {"this_property": ["r²SCAN+SOC single point with band energies (12 atoms, 32 k-points, with a search for the band edges over many further k-points): 28 s on 16 vCPUs (Intel Xeon)."]}}